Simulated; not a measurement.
{"step": "cyclo[CH2CHCHCHCHCH]* → C6H6* + H*", "abbreviations": {"C6H6": "benzene, C6H6"}, "face": "Ru(10-11)", "about": "Part of a network of reactions for the thermal atomic layer deposition of Ru on itself. The slab was cut from the crystal at rev-vdW-DF2's lattice (a = 2.711, c = 4.276 Å), and is 6.5 Å thick, with its lowest 50% of atoms held. In rev-vdW-DF2 its surface energy is 10% above that of the lowest face that was tried, (0001). In rev-vdW-DF2's tests of this slab with Cl, CO and an adatom, a finer k-mesh than the energies' moved an energy of adsorption by up to 0.02 eV (1.0%), a wider cell (where the site was the same) by 0.008 eV (0.4%), and more held layers by 0.09 eV (4.8%), where the percentages are of those energies' mean size.", "method": "Plane-wave PAW DFT in our DFT code. rev-vdW-DF2 made the structures and vibrations, from starts that learned potentials proposed, and r²SCAN+rVV10, optB88-vdW and RPBE are single points on those structures. optB88-vdW is close kin to rev-vdW-DF2, so their agreement shows little, and RPBE has no dispersion, so it binds large fragments too weakly. A star marks what is adsorbed. Each fragment is alone in its cell on a clean face, where a film that grows is crowded and rough. Energies are electronic, with no zero-point energy unless they say so. The slab is Ru56, with its lowest 28 atoms held, in a cell of 0.93 nm² by 22.5 Å, with a dipole correction. Its k-mesh is 2×2 shifted for structures and 3×3 for energies, which are extrapolated from a Gaussian smearing of 0.2 eV. Each energy had a search for lower electronic states. rev-vdW-DF2's also tested for a magnet, and the other methods have spin only where it found one. Wavenumbers are with the slab held still, so by the reduced mass the stretch of a bond to one of its atoms is too low, by up to about half where that atom is much the lighter. Reactants and products are each at their lowest found, and apart, from runs that aren't among those timed here. Atoms count as bonded within 1.22 times the sum of their covalent radii plus 0.1 Å, and hollows of different stacking aren't told apart.", "search": "The learned potential PET-MAD began 18 scans and 40 guesses with the bonds half made, and refined the lowest, which it also tried at 24 other places. Another learned potential climbed from 32 copies of the lowest tops. DFT tried 4 of the lowest paths, and a lower one may exist. Moves between sites and conformers are taken to be faster than the step. One calculator jumped between all these structures, which is the likely cause of any warning on its trajectory's energy.", "known_errors": ["Against 15 barriers of small molecules on Ru, Rh, Ir and NiAl, derived from measurements (three are those of functionals that match molecular beams, one of them RPBE), the mean absolute error was 0.41 eV (46% of the mean size) in rev-vdW-DF2, 0.50 (55%) in r²SCAN+rVV10, 0.35 (39%) in optB88-vdW and 0.16 (18%) in RPBE. On average rev-vdW-DF2 put the 7 from the gas 0.56 eV (77%) too low, the 5 splittings on the surface 0.29 eV (31%) too low and the 3 recombinations 0.28 eV (22%) too high. In rev-vdW-DF2, 29 differences between them of over 0.2 eV (0.87 on average) were 58% off, and 86% had the right sign. So rev-vdW-DF2 missed our pass mark (0.2 eV and 25%, with differences under 50% off and 85% right in sign). RPBE met it. Trends between faces are barely tested. No measured case had a halogen, a precursor or a large ligand, or was on Mo or a silicide.", "A random 162 steps were searched again on PET-MAD alone, about three times as hard and from another seed. In rev-vdW-DF2 its top was over 0.1 eV lower (about 14% of a typical barrier) in 24, and that much higher in 11. Only 10 of the lower ones were converged saddles that lead to the products, and those were at most 0.5 eV lower.", "As a test of the program alone, VASP made r²SCAN+rVV10 single points on the same structures for 1099 steps of smaller fragments without spin. Its barriers differed from our DFT code's by a mean 0.004 eV (0.6% of their mean size), and by at most 0.03."], "outcome": "The top is a saddle that was converged on DFT's forces, with a negative curvature along its mode. DFT relaxations from its two sides gave the structures before and after it. Those could stop at 0.05 eV/Å, so either may be a shelf and no true minimum. The saddle's mode hardly changes the reacting C–H distance, so it's mainly another motion, such as a turn, a slide or an approach to the slab.", "top_above_the_reactants_eV": {"rev-vdW-DF2": 0.26, "r²SCAN+rVV10": 0.22, "optB88-vdW": 0.37, "RPBE": 0.42, "range": "0.20 eV, 63% of their mean size (0.15 eV without RPBE)"}, "reaction_energy_eV": {"rev-vdW-DF2": -0.8, "r²SCAN+rVV10": -0.92, "optB88-vdW": -0.66, "RPBE": -0.6, "range": "0.32 eV, 43% of their mean size (0.26 eV without RPBE)", "signs": "agree"}, "rates": {"about": "By transition-state theory, at kT/h over the highest in free energy of the top and the two sides, with no tunnelling, diffusion or count of equivalent paths. Where two fragments meet, a constant is per site, and is to be multiplied by both coverages. The adsorbate's atoms vibrate harmonically on a rigid slab, with imaginary modes and those under 50 cm⁻¹ raised to that, which understates the entropy of what is loosely bound.", "°C": [200, 300, 400], "forward": {"rev-vdW-DF2_zero_point_change_to_the_top_eV": -0.07, "rev-vdW-DF2_prefactor_over_the_top_at_300_°C_per_s": "1.7e+12", "log10_rate_constant_per_s": {"rev-vdW-DF2": [10.2, 10.6, 10.9], "r²SCAN+rVV10": [10.6, 10.9, 11.1], "optB88-vdW": [9.1, 9.7, 10.1], "RPBE": [8.5, 9.2, 9.6], "range": [2.1, 1.7, 1.5], "range_without_RPBE": [1.5, 1.2, 1.0]}}, "backward": {"rev-vdW-DF2_zero_point_change_to_the_top_eV": 0.07, "rev-vdW-DF2_prefactor_over_the_top_at_300_°C_per_s": "4.7e+12", "log10_rate_constant_per_s": {"rev-vdW-DF2": [0.6, 2.7, 4.2], "r²SCAN+rVV10": [-0.2, 2.0, 3.6], "optB88-vdW": [1.0, 3.1, 4.5], "RPBE": [1.0, 3.1, 4.5], "range": [1.2, 1.1, 0.9], "range_without_RPBE": [1.2, 1.1, 0.9]}}}, "in_rev-vdW-DF2": {"apart": {"cyclo[CH2CHCHCHCHCH]*": "C to 1 Ru (×5)", "C6H6*": "C to 1 Ru (×4); C to 2 Ru (×2)", "H*": "H to 3 Ru"}, "along_the_path": {"before": {"eV_against_the_top_on_the_structures_mesh": -0.21, "parting_C7–H8_Å": 1.11, "bonded": "C to 2 Ru (×2); C to 1 Ru (×3); H to 1 Ru"}, "top": {"eV_against_the_top_on_the_structures_mesh": 0.0, "parting_C7–H8_Å": 1.16, "bonded": "C to 2 Ru (×2); C to 1 Ru (×4)"}, "after": {"eV_against_the_top_on_the_structures_mesh": -0.92, "parting_C7–H8_Å": 2.81, "bonded": "C to 2 Ru (×2); C to 1 Ru (×4); H to 1 Ru"}}, "at_the_top": {"bonds_to_the_slab_Å": {"C1–Ru(s)": [2.28, 2.42], "C3–Ru(s)": [2.16], "C5–Ru(s)": [2.2], "C7–Ru(s)": [2.51], "C10–Ru(s)": [2.15], "C12–Ru(s)": [2.26, 2.42]}, "own_bonds_Å": {"C1–C3": 1.45, "C3–C5": 1.46, "C5–C7": 1.51, "C7–H8": 1.16, "C7–C10": 1.51, "C1–C12": 1.47, "C10–C12": 1.45}, "bader_charge_e": -0.54, "bader_charges_e": {"C1": -0.17, "C3": -0.11, "C5": -0.14, "C7": -0.01, "C10": -0.12, "C12": -0.17}, "work_function_eV": {"clean": 5.2, "with_it": 4.09}, "d_band_centre_of_the_bonded_atoms_when_clean_eV": -1.38, "largest_move_of_a_slab_atom_Å": 0.18, "wavenumbers_cm-1": "205i 108 143 180 304 349 383 461 513 523 533 746 772 786 809 837 877 889 904 918 998 1025 1073 1084 1104 1229 1236 1313 1327 1350 1361 1389 2303 2697 2740 2856 2997 3021 3043", "structure_Å": "C1 0.00 0.00 1.67; H2 -0.93 -0.48 2.07; C3 1.23 -0.73 1.90; H4 1.15 -1.74 2.29; C5 2.51 -0.03 2.04; H6 3.27 -0.61 2.57; C7 2.50 1.44 2.36; H8 3.43 1.94 1.88; H9 2.74 1.61 3.43; C10 1.27 2.18 1.91; H11 1.16 3.20 2.31; C12 0.02 1.47 1.66; H13 -0.91 1.98 2.03; Ru(s) 1.04 -0.67 -0.25; Ru(s) -1.65 -0.63 0.02; Ru(s) 3.36 0.66 0.13; Ru(s) 1.09 2.12 -0.23; Ru(s) -1.64 2.11 0.01"}}, "run_times": ["a search for a fragment's poses with the learned potential PET-MAD (69 atoms): 354 s on 16 vCPUs (AMD EPYC).", "a search for a step's saddles with the learned potential PET-MAD (69 atoms): 774 s on 16 vCPUs (Intel Xeon).", "rev-vdW-DF2 search for a saddle and its ends in our DFT code, with the learned potential PET-MAD choosing the steps, 2 runs (69 atoms): 449 to 869 s each on 16 vCPUs (AMD EPYC, Intel Xeon).", "rev-vdW-DF2 relaxation of a slab in our DFT code (56 atoms): 27 s on 16 vCPUs (AMD EPYC).", "rev-vdW-DF2 single point on a slab in our DFT code, with a search for lower electronic states, 3 runs (56 to 69 atoms): 19 to 344 s each on 16 vCPUs (AMD EPYC, Intel Xeon).", "r²SCAN+rVV10 single point on a slab in our DFT code, with a search for lower electronic states, 2 runs (56 to 69 atoms): 117 to 134 s each on 16 vCPUs (AMD EPYC).", "optB88-vdW single point on a slab in our DFT code, with a search for lower electronic states, 2 runs (56 to 69 atoms): 45 to 55 s each on 16 vCPUs (AMD EPYC).", "RPBE single point on a slab in our DFT code, with a search for lower electronic states, 2 runs (56 to 69 atoms): 45 to 65 s each on 16 vCPUs (AMD EPYC, Intel Xeon).", "searches for saddles and their ends with a learned potential, and not DFT (69 atoms): 19 s on one shared H100.", "rev-vdW-DF2 force constants of an adsorbate by finite differences in our DFT code, 3 runs (69 atoms): 258 to 376 s each on 16 vCPUs (AMD EPYC)."]}